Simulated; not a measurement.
{"formula": "PbSO4", "space_group": "Pnma", "property": "relaxed structure and ground state", "method": {"name": "LDA", "program": "dft", "in_general": "The crystal is relaxed with density functional theory in a plane-wave PAW code, using LDA, the local density approximation, with spin. DFT starts from a learned potential's guess (PET-MAD or PET-OMat) where that lies near the starting structure, and from the starting structure too where the guess goes far. A few collinear magnetic orders are tried wherever a moment survives, and the relaxation keeps the starting symmetry unless such an order lowers it. All this is at 0 K, for perfectly ordered crystals, without zero-point energy, spin–orbit coupling, a Hubbard U or long-range dispersion forces.", "caveats": ["Spin–orbit coupling, which is left out, may narrow this gap. In our tests on 186 insulators with lead, pooled over methods from PBE and r²SCAN to hybrids and G₀W₀, it took 0.3 eV off the gap in the median, and up to 1.4.", "Its PAW files were made for PBE, and in tests two programs' LDA formation energies typically differed by 0.01 eV per atom, and by 0.02 in oxides."]}, "values": {"volume_Å3_per_atom": 12.54, "density_g_per_cm3": 6.69, "formation_energy_eV_per_atom": -1.756, "band_gap_eV": 4.16, "least_direct_gap_eV": 4.46, "magnetic_order": "none"}, "structure": {"cell": {"a": 8.305, "b": 5.3, "c": 6.838}, "sites": [["Pb", "4c", 0.1867, 0.25, 0.1645], ["S", "4c", 0.0649, 0.25, 0.6836], ["O", "4c", 0.1984, 0.25, 0.5405], ["O", "4c", 0.4061, 0.25, 0.9089], ["O", "8d", 0.0814, 0.0222, 0.8105]], "relaxed_in": "LDA", "starting_structure": "a measured one from the Crystallography Open Database", "before_relaxation": {"space_group": "Pnma", "cell": {"a": 8.48, "b": 5.398, "c": 6.958}, "sites": [["Pb", "4c", 0.1878, 0.25, 0.1672], ["S", "4c", 0.0638, 0.25, 0.6837], ["O", "4c", 0.1928, 0.25, 0.5474], ["O", "4c", 0.4079, 0.25, 0.9047], ["O", "8d", 0.0809, 0.0253, 0.809]]}}, "measured": ["Measured at an unlisted temperature: a = 8.480 Å, b = 5.398 Å and c = 6.958 Å (Antao, American Mineralogist, 2012; COD 9015524). The relaxed volume is 5.5% smaller. In the measured cell, the relaxed fractional coordinates put every atom within 0.07 Å of its measured place."], "notes_on_the_results": {"notes": ["Relaxed PbSO₄: space group Pnma, 24 atoms in the primitive cell, 12.54 Å³ per atom, 6.69 g/cm³", "Neighbours: Pb has 10 O at 2.53 to 2.94 Å [2 more O at 3.23 Å]. S has 4 O (1 at 1.46, 1 at 1.48 and 2 at 1.49 Å). O1 has 1 S at 1.48 Å and 3 Pb (1 at 2.57 and 2 at 2.94 Å). O2 has 1 S at 1.46 Å and 1 Pb at 2.53 Å (S–O–Pb 162°). O3 has 1 S at 1.49 Å and 3 Pb (1 at 2.61, 1 at 2.66 and 1 at 2.84 Å).", "Formation energy: −1.756 eV per atom, from fcc Pb (space group Fm-3m), orthorhombic S₈ (space group Fddd) and O₂ molecules.", "Magnetism: no moments survive from a start with parallel spins.", "Band gap (LDA): 4.16 eV, indirect, from a point near k = (0, 0.22, 0) to the zone-boundary point k = (0, 0.5, 0.5). The least direct gap is 4.46 eV, at the zone-boundary point k = (0, 0.5, 0.5). Spin–orbit coupling, which is left out, may narrow this gap. In our tests on 186 insulators with lead, pooled over methods from PBE and r²SCAN to hybrids and G₀W₀, it took 0.3 eV off the gap in the median, and up to 1.4. Here k is in the reciprocal axes of the conventional cell."]}, "run_times": {"this_calculation": ["LDA single point (24 atoms, 36 k-points, spin-polarised): 25 s on 4 vCPUs (Intel Xeon).", "LDA relaxation (24 atoms, 36 k-points, 14 steps): 2.2 min on 4 vCPUs (Intel Xeon).", "LDA relaxation (24 atoms, 120 k-points, 2 steps): 8 s on 16 vCPUs (AMD EPYC).", "LDA single point with band energies (24 atoms, 36 k-points, bands at 74 k-points): 9 s on 16 vCPUs (AMD EPYC).", "LDA single point with band energies, 3 runs (24 atoms, 36 k-points): from 11 s (bands at 7 k-points) to 16 s (bands at 20 k-points) on 4 vCPUs (AMD EPYC), summing to 40 s.", "Together these used 18 vCPU-minutes."]}}